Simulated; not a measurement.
{"formula": "YN", "space_group": "Fm-3m", "property": "thermal expansion", "method": {"name": "the quasi-harmonic approximation to first order (Grüneisen's relation), by finite displacements in r²SCAN", "program": "The DFT code for the forces and stresses, with our own scripts for the phonons and their sums", "known_error": "In our test of r²SCAN on 31 insulators without moments, mostly simple and all bonded in three dimensions, the mean coefficient near 300 K was typically 9% from the measured one, and nine in ten were within 20%."}, "notes": ["In our runs in r²SCAN the transverse optical mode of such rare-earth nitrides was soft, and imaginary in LaN, NdN and SmN, whose measured structures are cubic. Other calculations also find cubic LaN unstable at 0 K, but stable at 500 K (Chen et al., arXiv:2104.12879). So the real mode may be much stiffer at room temperature, and any value that rests on it is doubtful.", "The phonons are frozen waves at 2 special wavevectors, in supercells of up to 8 atoms, with the crystal pulled and pushed by up to 0.8%.", "The modes and the stiffness are kept as at 0 K, so above 300 K a real crystal's coefficient usually rises further than these do.", "The full quasi-harmonic approximation, which lets the crystal soften as it swells and here, as a simplification, takes each frequency as a straight line in the strain, tends to overshoot in insulators.", "In our test, a finer set of wavevectors typically moved the Grüneisen parameter of a group of modes by under 0.1, but by up to 0.4, and its mean frequency by up to 6%.", "The listed modes are at the volume of 0 K, and their Grüneisen parameters are for pressure from all sides. A single mode's is less sure than a group's, above all at a low frequency.", "Left out are defects, melting and other changes of phase, and any anharmonicity beyond the modes' shift with strain.", "A mean coefficient is over the directions, and at one temperature unless a range is named. The bulk moduli are Reuss's bound. Those at 0 and 300 K are the static lattice's at those temperatures' volumes, so they have only the softening that comes from swelling. The modes are grouped by frequency, and their Grüneisen parameters are weighted by heat capacity. Those, the thermal pressures and any compliances are at the volume of 0 K with zero-point motion, and the mean coefficient is the thermal pressure over three times the modulus there.", "Wavevectors q are in the reciprocal axes of the conventional cell."], "values": {"mean_linear_expansion_at_300_K_1e-6_per_K": 8.5, "mean_linear_expansion_by_temperature_1e-6_per_K": {"100 K": 4.1, "200 K": 7.2, "300 K": 8.5, "400 K": 9.0, "500 K": 9.3, "700 K": 9.6, "1000 K": 9.7, "1300 K": 9.8}, "mean_linear_expansion_from_300_to_1000_K_1e-6_per_K": 9.4, "fully_quasi_harmonic_expansion_at_300_K_1e-6_per_K": 8.8, "mean_gruneisen_parameter_at_300_K": 1.81, "mean_frequency_by_half_of_the_modes_cm-1": {"lower": 180, "upper": 411}, "gruneisen_parameter_by_half_of_the_modes": {"lower": 2.0, "upper": 1.5}, "part_of_mean_expansion_by_half_of_the_modes_1e-6_per_K": {"lower": 5.3, "upper": 3.2}, "thermal_pressure_at_300_K_MPa_per_K": 4.2, "zero_point_swelling_percent_of_volume": 0.56, "volume_at_300_K_Å3_per_atom": 14.82, "density_at_300_K_g_per_cm3": 5.77, "static_bulk_modulus_GPa": 170, "bulk_modulus_at_0_K_GPa": 166, "bulk_modulus_at_300_K_GPa": 164, "heat_capacity_at_constant_pressure_at_300_K_J_per_K_mol_atoms": 21.1, "specific_heat_at_300_K_J_per_g_K": 0.409, "calculated_wavevectors": [{"at": "q = (1/4, 1/4, 1/4)", "percent_of_zone": 25.0, "modes_as_cm-1_and_gruneisen_parameter": [[103, 2.3], [103, 2.3], [210, 0.99], [314, 2.21], [314, 2.21], [570, 1.1]]}, {"at": "q = (3/4, 1/4, 1/4)", "percent_of_zone": 75.0, "modes_as_cm-1_and_gruneisen_parameter": [[152, 2.3], [177, 2.18], [252, 1.71], [345, 1.72], [397, 1.32], [502, 1.11]]}]}, "measured": ["Measured: density 5.89 g/cm³ (X-ray density).", "Measured: density 5.9 g/cm³ (cubic, theoretical density).", "Measured: density 5.9 g/cm³ (cubic, theoretical (fully dense) density).", "Measured: heat capacity 39.3 J/(mol K) (298 K).", "Measured: heat capacity 39.3 J/(mol K), or 19.6 J/(K·mol of atoms) (298 K).", "Measured: volume 14.65 Å³/atom (diffraction).", "Measured: volume 14.50 Å³/atom (diffraction)."], "structure": {"cell": {"a": 4.896}, "sites": [["Y", "4a", 0, 0, 0], ["N", "4b", 0.5, 0.5, 0.5]], "relaxed_in": "r²SCAN", "starting_structure": "a measured one from the Crystallography Open Database"}, "ground_state": {"method": "r²SCAN", "program": "dft", "energy_above_hull_meV_per_atom": 0, "magnetic_order": "none"}, "notes_on_the_results": {"notes": ["The wavevectors were chosen by the learned potentials PET-OMAD and PET-MAD, which give 8.4 and 9.1 × 10⁻⁶/K for the mean coefficient, on structures that the potentials relaxed and DFT didn't. In our tests such a set typically missed a denser one's mean coefficient by 1%, and one time in ten by 4%.", "No mode at these wavevectors has a negative Grüneisen parameter.", "In DFT the crystal has no imaginary mode at the wavevectors that were calculated for these numbers, near the volume that zero-point motion gives it. It is stable throughout the zone in the learned potentials PET-OMAD, PET-MAD and PET-OMat, on structures that the potentials relaxed and DFT didn't.", "A separate calculation of its harmonic spectrum, by frozen waves, found no imaginary mode at its own wavevectors.", "The remaining notes are on the crystal's structure and ground state.", "At its size, the gap in r²SCAN is typically 20 to 40% too narrow, by our tests, and can be under half the real one."]}, "run_times": {"this_property": ["The learned potential PET-OMAD, relaxation, and quasi-harmonic phonons in supercells (2-atom unit cell): 38 s on 4 vCPUs (AMD EPYC).", "The learned potential PET-MAD, relaxation, and quasi-harmonic phonons in supercells (2-atom unit cell): 46 s on 4 vCPUs (AMD EPYC).", "The learned potential PET-OMat, relaxation, and quasi-harmonic phonons in supercells (2-atom unit cell): 38 s on 4 vCPUs (AMD EPYC).", "r²SCAN single point, 6 runs (2 atoms, 12×12×12 k-mesh): 4 to 6 s each on 4 vCPUs (AMD EPYC), summing to 26 s.", "r²SCAN single point, 6 runs (8 atoms, 432 k-points): 9 to 13 s each on 16 vCPUs (AMD EPYC), summing to 70 s.", "Together these used 29 vCPU-minutes."]}}